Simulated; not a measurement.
{"formula": "TlSrF5", "space_group": "C2/c", "property": "band gap", "method": {"name": "HSE06, without phonons or spin–orbit coupling, but for the values that name the coupling", "program": "dft"}, "notes": ["The change that spin–orbit coupling makes to the gap is from HSE06 made self-consistent with it."], "structure": {"cell": {"a": 4.326, "b": 15.586, "c": 5.574, "beta": 92.6}, "sites": [["Tl", "4e", 0, 0.0766, 0.25], ["Sr", "4e", 0, 0.3251, 0.25], ["F", "4e", 0, 0.628, 0.25], ["F", "8f", 0.0078, 0.1894, -0.0011], ["F", "8f", 0.2399, 0.0372, 0.604]], "relaxed_in": "r²SCAN", "starting_structure": "a calculated one, made by putting other elements into a structure from the Materials Project or the Crystallography Open Database and relaxing it with the learned potential PET-OMat"}, "values": {"band_gap_eV": 4.94, "gap_type": "direct", "valence_top_at": "Γ", "conduction_bottom_at": "Γ", "least_direct_gap_eV": 4.94, "band_gap_with_spin_orbit_eV": 4.95, "least_direct_gap_with_spin_orbit_eV": 4.95}, "ground_state": {"method": "r²SCAN", "program": "dft", "energy_above_hull_meV_per_atom": 0, "band_gap_eV": 3.56, "band_gap_with_spin_orbit_eV": 3.57, "magnetic_order": "none"}, "notes_on_the_results": {"on_the_method": {"known_error": "In our tests on ten ionic halides to which it gave 4 to 6 eV, HSE06 was 1.1 to 2.6 eV narrower than the measured band gap."}}, "run_times": {"this_property": ["HSE06 single point with band energies (14 atoms, 36 k-points, bands at 3 k-points): 15 s on 16 vCPUs (AMD EPYC).", "HSE06 single point (14 atoms, 36 k-points): 6 s on 16 vCPUs (AMD EPYC 9R45).", "HSE06+SOC single point (14 atoms, 36 k-points): 52 s on 16 vCPUs (AMD EPYC).", "Together these used 19 vCPU-minutes."]}}